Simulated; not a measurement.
{"formula": "TiFeRhIn", "space_group": "F-43m", "property": "magnetic moments under pressure", "method": {"name": "r²SCAN, from cells of slightly less and more volume with the shape and atoms relaxed, at 0 K", "program": "dft", "known_error": "In our tests of r²SCAN on three strongly magnetic metals, the net moment's fall with pressure was within 12% of the measured one in two of them, but three times too small in YFe₂, and in 29 crystals whose d ln m/d ln V was 1 or more, another meta-GGA found no magnetic order in half, and typically differed by a factor of two in the rest."}, "notes": ["The remaining notes are on the crystal's structure and ground state.", "r²SCAN puts the magnetic metals Cr, Fe and Co too low in energy beside many of their compounds, so one that has been made can seem unstable, most of all where that element is among its competing phases.", "r²SCAN can give a metal moments that are too large, or that the real one lacks, and can choose the wrong order."], "caution": "Some of these results are doubtful; see the notes after them.", "values": {"log_moment_slope_with_log_volume": 1.8, "hydrostatic_bulk_modulus_GPa": 149}, "structure": {"cell": {"a": 6.235}, "sites": [["Ti", "4a", 0, 0, 0], ["Fe", "4c", 0.25, 0.25, 0.25], ["Rh", "4d", 0.75, 0.75, 0.75], ["In", "4b", 0.5, 0.5, 0.5]], "relaxed_in": "r²SCAN", "starting_structure": "a calculated one from the Open Quantum Materials Database"}, "ground_state": {"method": "r²SCAN", "program": "dft", "energy_above_hull_meV_per_atom": 115, "magnetic_order": "antiferromagnetic"}, "notes_on_the_results": {"notes": ["With 2% less and more volume (steps of 0.02 in ln V), and the shape and atoms relaxed, in the same magnetic order, the pressure changes by +3.11 and −2.87 GPa, which is a bulk modulus of 149 GPa.", "The integral of the spin density's size, which is 0.76 μB per atom, changes by −3.87% when squeezed and by +3.34% when stretched, so d ln m/d ln V is 1.80.", "Its elastic constants didn't settle whether the structure is mechanically stable, and these results are for it with its symmetry kept.", "The remaining notes are on the crystal's structure and ground state.", "In its magnetic order, a distortion strains the crystal by up to 0.8%, which is averaged out in the structure that is given."]}, "run_times": {"this_property": ["r²SCAN relaxation in a fixed cell, 7 runs (16 atoms, 392 k-points, spin-polarised, 1 step): 26 to 36 s each on 16 vCPUs (AMD EPYC), summing to 3.6 min."]}}